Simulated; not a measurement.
{"formula": "Ra2CrNpO6", "space_group": "Fm-3m", "property": "Mössbauer parameters", "of": {"nucleus": "237Np"}, "method": {"name": "r²SCAN", "program": "dft", "known_error": "In our tests its isomer shifts missed 6 measured ones by 6 mm/s on average, of a range of 92."}, "notes": ["The parameters are for atoms at rest. They are calculated with harder PAW data than usual. Velocities are for the γ ray of 59.54 keV. They are calculated without the U, on the structure and in the magnetic order that r²SCAN+U gave. The coupling is eQVzz, for the ground level's tabulated quadrupole moment Q of +3886 mb (Stone, IAEA, INDC(NDS)-0833, 2021).", "The isomer shift is against NpAl₂, from the density at the nucleus by a straight line that is fitted to the measured shifts of 6 sites. So few sites, of which only one is in a metal, make the known error itself unsure. The one of Np(VI) was missed by 16 mm/s when it was left out of the fit. We haven't compared this nucleus's calculated couplings with measured ones.", "Spin–orbit coupling is left out, which can move the gradients at and beside Np. In our tests it moved some heavy elements' by next to nothing, and Bi's in Bi₂Se₃ by over half.", "The gradients are those of the magnetic state, whose order, uneven filling of the orbitals or slight distortion can give a site a gradient or an asymmetry that the structure's symmetry forbids.", "The remaining notes are on the crystal's structure and ground state.", "Nearly all the compounds of Ra from which the hull is built are copies of like elements' compounds, so a missing competing phase is likelier than usual.", "The ground state's moments on neptunium are the spins alone, without the orbital moments that spin–orbit coupling brings. The real moments on neptunium, and their order, may be quite different, or they may vanish.", "In our tests on oxides, the gap in r²SCAN with a U missed measured ones by 0.5 eV on average, and was about as often too wide as too narrow.", "With spin–orbit coupling a gap in r²SCAN+U is usually too narrow, so it needn't be nearer the real one than the gap without.", "r²SCAN+U can choose the wrong magnetic order, or give one to a crystal that really has none."], "caution": "The crystal's structure or ground state is in some doubt; see the notes after the results.", "values": {"sites": {"Np": {"isomer_shift_mm_per_s": -36, "quadrupole_coupling_mm_per_s": null}}}, "structure": {"cell": {"a": 8.401}, "sites": [["Ra", "8c", 0.25, 0.25, 0.25], ["Cr", "4a", 0, 0, 0], ["Np", "4b", 0.5, 0.5, 0.5], ["O", "24e", 0.2435, 0, 0]], "relaxed_in": "r²SCAN+U (U = 1 eV on Cr and 1 eV on Np)", "starting_structure": "a guess, made by putting other elements into another crystal's structure, with its cell estimated from like compounds, by learned potentials and a fit to DFT's volumes"}, "ground_state": {"method": "r²SCAN+U", "program": "dft", "energy_above_hull_meV_per_atom": 0, "magnetic_order": "ferrimagnetic"}, "notes_on_the_results": {"notes": ["At Np the calculation gives a quadrupole coupling eQVzz of +19.28 mm/s, from Vzz = +9.85 along ⟨111⟩ and η = 0, with Vzz in 10²¹ V/m².", "No quadrupole coupling is given as a value, since the f shell may be partly filled, and this calculation can't be relied on for which of its orbitals are filled.", "No hyperfine field is given, since at Np it usually comes mostly from the 5f electrons' orbital moment, which needs spin–orbit coupling.", "The structure's symmetry would allow no gradient at Np, but the ordered orbitals break that symmetry.", "The remaining notes are on the crystal's structure and ground state.", "An order of the f orbitals strains the crystal by up to 0.4%, which is averaged out in the structure that is given.", "The electrons with a U may settle in several states, and this is the lowest that a search found in this cell."]}, "run_times": {"this_property": ["r²SCAN single point, 2 runs (10 atoms, spin-polarised): 33 s (4×4×4 k-mesh) and 68 s (320 k-points) on 4 vCPUs (Intel Xeon).", "r²SCAN single point with electric field gradients (10 atoms, 320 k-points, spin-polarised, 800 eV cutoff): 2.2 min on 4 vCPUs (Intel Xeon).", "Together these used 16 vCPU-minutes."]}}